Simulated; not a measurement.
{"formula": "YMg3Sn6", "space_group": "P2_1/m", "property": "Mössbauer parameters", "of": {"nucleus": "119Sn"}, "method": {"name": "r²SCAN", "program": "dft", "known_error": "In our tests its isomer shifts missed 27 measured ones by 0.12 mm/s on average, and its splittings were typically a quarter off, and too large for tin(II)."}, "notes": ["The parameters are for atoms at rest. Velocities are for the γ ray of 23.87 keV. The splitting has the sign of eQVzz, for the excited level's tabulated quadrupole moment Q of −132 mb (Stone, IAEA, INDC(NDS)-0833, 2021). A site's number counts its element's sites in the structure's order.", "The isomer shift is against CaSnO₃ or SnO₂, from the density at the nucleus by a straight line that is fitted to the measured shifts of 27 sites. How well it ranks similar crystals hasn't been tested.", "Spin–orbit coupling is left out, which can move the gradients at and beside Sn. In our tests it moved some heavy elements' by next to nothing, and Bi's in Bi₂Se₃ by over half.", "The remaining notes are on the crystal's structure and ground state.", "r²SCAN puts grey tin, the reference for Sn, about 0.1 eV per atom too far below white tin, the metal (against the real difference in Mehl et al., arXiv:2010.07168). So a metal's formation energy can be about 0.1 eV too high for each Sn atom, as our fit to measured intermetallics also finds, with a wide scatter. That changes its energy above the hull only where elemental Sn is a competing phase."], "caution": "The crystal's structure or ground state is in some doubt; see the notes after the results.", "values": {"sites": {"Sn1": {"isomer_shift_mm_per_s": 2.31, "quadrupole_splitting_mm_per_s": 1.45, "Vzz_1e21_V_per_m2": -16.6, "asymmetry": 0.57, "Vzz_axis": "along a"}, "Sn2": {"isomer_shift_mm_per_s": 2.3, "quadrupole_splitting_mm_per_s": 1.44, "Vzz_1e21_V_per_m2": -17.3, "asymmetry": 0.16, "Vzz_axis": "towards a neighbouring Y"}, "Sn3": {"isomer_shift_mm_per_s": 2.25, "quadrupole_splitting_mm_per_s": 0.84, "Vzz_1e21_V_per_m2": -9.32, "asymmetry": 0.74, "Vzz_axis": "at 14° to its shortest bond (to Sn)"}, "Sn4": {"isomer_shift_mm_per_s": 2.31, "quadrupole_splitting_mm_per_s": 1.1, "Vzz_1e21_V_per_m2": -13.0, "asymmetry": 0.36, "Vzz_axis": "along a"}, "Sn5": {"isomer_shift_mm_per_s": 2.38, "quadrupole_splitting_mm_per_s": -2.43, "Vzz_1e21_V_per_m2": 27.7, "asymmetry": 0.61, "Vzz_axis": "at 64° to its shortest bond (to Sn)"}, "Sn6": {"isomer_shift_mm_per_s": 2.35, "quadrupole_splitting_mm_per_s": 1.21, "Vzz_1e21_V_per_m2": -14.5, "asymmetry": 0.23, "Vzz_axis": "at 44° to its shortest bond (to Mg)"}}, "mean_isomer_shift_mm_per_s": 2.32}, "structure": {"cell": {"a": 10.223, "b": 4.474, "c": 11.248, "beta": 81.36}, "sites": [["Y", "2e", 0.0573, 0.25, 0.3413], ["Mg", "2e", 0.2196, 0.25, 1.0115], ["Mg", "2e", 0.4479, 0.25, 0.5947], ["Mg", "2e", 0.6396, 0.25, 0.1932], ["Sn", "2e", 0.1719, 0.25, 0.715], ["Sn", "2e", 0.3696, 0.25, 0.3404], ["Sn", "2e", 0.5119, 0.25, 0.9106], ["Sn", "2e", 0.7697, 0.25, 0.5085], ["Sn", "2e", 0.7913, 0.25, 0.8191], ["Sn", "2e", 0.9228, 0.25, 0.0958]], "relaxed_in": "r²SCAN", "starting_structure": "a calculated one from the Alexandria database"}, "ground_state": {"method": "r²SCAN", "program": "dft", "energy_above_hull_meV_per_atom": 143, "magnetic_order": "none"}, "notes_on_the_results": {"notes": ["By Löwdin's projections, Sn1's valence shell holds 1.61 s and 3.04 p electrons, of which the p orbital along the axis of Vzz holds 1.24 electrons, and the two across it 0.90 each on average; Sn2's valence shell holds 1.61 s and 3.14 p electrons, of which the p orbital along the axis of Vzz holds 1.26 electrons, and the two across it 0.94 each on average; Sn5's valence shell holds 1.58 s and 2.86 p electrons, of which the p orbital along the axis of Vzz holds 0.73 electrons, and the two across it 1.07 each on average. These counts move charge from anions to cations, so they compare only between sites with like neighbours, and to about 0.03 electron. In our tests such counts followed large changes of a gradient, but not always those of about 10%. In a few test crystals an s electron was worth about +3.6 mm/s of shift, and a p electron −0.4.", "The remaining notes are on the crystal's structure and ground state.", "The crystal's relaxation moved far from the starting structure.", "Started from a learned potential's guess instead, DFT relaxes the crystal into another form, with space group P2_1/m and 25.86 Å³ per atom, which is 31 meV per atom lower, and which the energy above the hull doesn't count."]}, "run_times": {"this_property": ["r²SCAN single point with electric field gradients, 2 runs (20 atoms): 45 s (378 k-points) and 62 s (180 k-points) on 16 vCPUs (Intel Xeon).", "r²SCAN single point (20 atoms, 180 k-points): 40 s on 16 vCPUs (Intel Xeon).", "Together these used 39 vCPU-minutes."]}}